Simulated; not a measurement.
{"material": "amorphous H₃₇C₃₅B₂₈ at 2.288 g/cm³", "family": "covalent amorphous films", "design": {"base": "C", "second": "B", "second_percent": 28, "third": "H", "third_percent": 37, "fourth": null, "fourth_percent": 0, "packing": 100}, "nominal_atomic_percent": {"B": 28.0, "C": 35.0, "H": 37.0}, "method": "One cell of this glass, which learned potentials quenched from the melt and DFT then relaxed. One cell's values scatter about the glass's. Springs hindered gas molecules from forming while it was hot, and where there is Si they also hinder any O from bonding to C or H. The density is an input. So fast a quench leaves far more dangling bonds than a real film has, and the composition may really crystallise or unmix. VASP then calculated the cells in r²SCAN+rVV10 at one k-point, without spin. A cell counts as relaxed if no force is over 0.15 eV/Å. A learned potential proposes how the ions follow a strain or a field, and directions in which it slides are pinned. That can leave one cell's modulus a fifth too high. The moduli are Voigt's averages, an upper bound. Neighbours are counted within 0.4 Å of the sum of their covalent radii but not across four-membered rings, and their means are over the atoms other than hydrogen. The mean bond length averages each kind of bond's median, and leaves out bonds to hydrogen. The formation energy is from the elements' crystals and molecules, whose runs had their own cutoff and k-meshes, with no correction. The electrons' responses are plain r²SCAN's. The spectrum is of independent electrons on a finer mesh, with the empty bands raised by HSE06's shift. The index is at 633 nm, from ε∞ in a finite field, with that spectrum's dispersion. A defect's absorption can pull a cell's index below √ε∞.", "check_against_measurements": {"summary": "Against measurements on deposited films, at their measured densities, this method's mean error, and its root-mean-square error in a change, were: Young's modulus 15% high and 31% (9 cases, and 4 with no value); index 31% high and 76% (10 cases, and 7 with no value); dielectric constant κ 4% low and 23% (13 cases, and 1 with no value). Over amorphous materials of all sorts, they were 1% high and 2% for 50 bond lengths, and 1% high and 13% for 53 coordination numbers. The index did no better than predicting no change. No formation energy or thermal conductivity was compared.", "properties": {"Young's modulus": {"bar": "missed, with an error in a change of 31%, against a bar of 22% and 143% for predicting no change", "least_change_taken_as_resolved": "37%"}, "dielectric constant κ": {"bar": "missed, with an error in a change of 23%, against a bar of 15% and 40% for predicting no change", "least_change_taken_as_resolved": "27%"}, "mean bond length": {"bar": "missed, with an error in a change of 2.7% among films, against a bar of 2% and 22% for predicting no change", "least_change_taken_as_resolved": "4%"}, "mean coordination number": {"bar": "missed, with an error in a change of 13% (15% among films), against a bar of 10% and 69% for predicting no change", "least_change_taken_as_resolved": "17%"}}, "failed": {"refractive index": "an error in a change of 76%, against a bar of 3.5% and 18% for predicting no change"}}, "atoms_in_the_cell": {"B": 38, "C": 47, "H": 50}, "density_g_per_cm3": 2.288, "youngs_modulus_gpa": 261.641, "mean_coordination": 4.282, "mean_bond_length_angstrom": 1.608, "formation_energy_ev_per_atom": 0.239, "pressure_gpa": 22.692, "static_dielectric_constant": 8.965, "refractive_index": 2.71, "bulk_modulus_gpa": 202.088, "shear_modulus_gpa": 101.868, "electronic_dielectric_constant": 6.821, "hse06_gap_between_levels_at_gamma_ev": 1.738, "failures": [], "structure_from_the_learned_potential": {"cubic_cell_side_angstrom": 9.063, "positions_angstrom": {"B": [[2.259, 7.24, 3.619], [8.518, 6.478, 8.575], [4.525, 2.391, 7.461], [6.028, 3.665, 6.068], [6.754, 6.9, 6.933], [6.839, 1.56, 1.659], [2.174, 8.85, 7.635], [2.841, 5.919, 6.207], [3.258, 1.868, 8.564], [2.73, 7.399, 5.239], [2.068, 2.405, 3.062], [3.633, 6.628, 7.492], [4.428, 5.048, 2.881], [0.553, 0.75, 4.492], [5.878, 1.334, 7.598], [2.077, 5.896, 7.907], [2.543, 5.672, 4.246], [5.306, 8.752, 5.69], [5.883, 6.263, 0.416], [0.861, 1.838, 7.188], [8.272, 3.326, 8.986], [4.602, 5.736, 6.321], [0.416, 4.524, 2.344], [5.465, 5.092, 4.266], [0.518, 4.661, 0.266], [5.449, 3.737, 2.851], [5.399, 4.81, 1.38], [5.483, 6.112, 7.806], [7.538, 7.703, 4.741], [0.225, 6.185, 5.414], [2.311, 5.986, 1.829], [6.056, 7.663, 8.445], [0.534, 4.054, 7.169], [4.852, 8.785, 8.13], [1.352, 8.182, 4.627], [4.999, 6.478, 1.911], [7.6, 5.02, 4.02], [6.982, 5.126, 7.445]], "C": [[5.551, 2.212, 6.291], [8.579, 8.66, 7.345], [5.85, 1.127, 5.28], [5.296, 6.406, 5.064], [0.838, 0.282, 2.09], [7.615, 7.681, 7.955], [8.791, 2.793, 7.615], [1.746, 3.878, 2.922], [8.1, 0.073, 4.421], [0.971, 6.957, 8.271], [2.198, 8.911, 1.673], [8.006, 4.966, 8.666], [0.589, 4.736, 5.78], [4.699, 1.176, 8.654], [5.491, 4.617, 7.196], [3.566, 6.969, 1.432], [5.556, 1.306, 2.44], [1.007, 1.747, 5.652], [2.083, 4.803, 5.46], [8.018, 4.202, 2.756], [7.584, 0.315, 1.268], [6.573, 4.113, 4.734], [1.566, 4.498, 8.2], [6.249, 7.478, 5.561], [1.929, 1.209, 8.153], [2.854, 4.925, 2.852], [4.556, 3.855, 7.999], [4.791, 2.325, 2.931], [4.289, 4.088, 0.392], [6.744, 3.946, 1.916], [0.848, 1.427, 3.05], [1.107, 7.399, 5.875], [8.995, 0.498, 0.932], [8.216, 6.388, 4.299], [5.067, 8.975, 2.44], [0.909, 8.019, 7.205], [3.574, 8.182, 7.423], [7.345, 1.195, 5.073], [7.254, 7.976, 1.652], [3.327, 2.933, 0.687], [7.073, 2.898, 0.887], [7.211, 7.199, 0.389], [3.709, 8.53, 5.9], [5.955, 7.748, 2.432], [0.821, 5.688, 1.487], [3.515, 2.079, 3.674], [2.733, 7.702, 2.299]], "H": [[3.262, 0.449, 5.739], [2.371, 3.288, 1.008], [0.136, 6.515, 1.441], [7.95, 2.718, 6.938], [8.052, 7.57, 2.259], [6.246, 7.553, 3.45], [3.62, 4.939, 0.447], [7.01, 0.456, 0.32], [7.601, 2.081, 4.507], [0.243, 8.847, 0.201], [1.75, 0.22, 4.41], [0.986, 7.528, 3.606], [0.32, 3.419, 0.75], [5.692, 0.064, 7.075], [7.871, 0.161, 3.365], [3.585, 7.479, 0.483], [5.406, 1.317, 4.33], [7.443, 5.639, 6.418], [0.376, 8.485, 2.562], [3.257, 6.086, 8.56], [3.612, 4.139, 7.53], [0.025, 1.49, 0.525], [1.441, 1.21, 0.036], [6.252, 2.909, 0.173], [4.322, 8.825, 3.215], [6.972, 1.251, 7.991], [9.04, 2.022, 2.818], [2.898, 0.668, 1.816], [3.365, 2.155, 7.152], [0.519, 2.625, 5.271], [4.555, 6.934, 4.49], [5.094, 1.456, 0.547], [7.787, 1.395, 6.032], [8.587, 0.562, 7.825], [3.591, 2.704, 4.567], [1.449, 3.704, 3.98], [3.512, 1.058, 4.03], [2.065, 1.895, 5.452], [8.125, 3.204, 3.187], [1.296, 7.431, 0.129], [2.268, 8.75, 0.604], [4.508, 8.925, 1.51], [6.605, 3.19, 4.179], [7.359, 5.052, 0.468], [8.845, 6.548, 3.432], [3.687, 2.298, 1.478], [8.206, 8.841, 6.359], [2.583, 3.841, 5.52], [2.214, 3.658, 8.319], [0.027, 4.124, 5.081]]}}, "structure_relaxed_by_dft": {"cubic_cell_side_angstrom": 9.063, "positions_angstrom": {"B": [[2.379, 7.042, 3.535], [8.59, 6.447, 8.491], [4.494, 2.437, 7.473], [5.95, 3.667, 6.061], [6.789, 6.984, 7.021], [6.81, 1.599, 1.678], [2.18, 8.852, 7.535], [2.887, 5.874, 6.233], [3.223, 1.885, 8.526], [2.841, 7.335, 5.155], [2.029, 2.452, 3.041], [3.568, 6.671, 7.464], [4.291, 5.109, 2.977], [0.565, 0.727, 4.462], [5.895, 1.35, 7.628], [2.086, 5.913, 7.878], [3.007, 5.574, 4.348], [5.348, 8.784, 5.686], [5.931, 6.281, 0.467], [0.833, 1.789, 7.183], [8.248, 3.356, 8.961], [4.683, 5.809, 6.409], [0.293, 4.518, 2.301], [5.314, 5.209, 4.364], [0.474, 4.668, 0.25], [5.327, 3.701, 2.846], [5.362, 4.824, 1.423], [5.639, 6.087, 7.853], [7.595, 7.707, 4.76], [0.285, 6.069, 5.388], [2.118, 6.092, 1.873], [6.045, 7.713, 8.473], [0.625, 4.028, 7.084], [4.869, 8.841, 8.088], [1.406, 8.038, 4.532], [5.018, 6.479, 1.96], [7.512, 4.974, 4.031], [7.08, 5.136, 7.422]], "C": [[5.561, 2.222, 6.32], [8.602, 8.685, 7.348], [5.856, 1.143, 5.274], [5.365, 6.488, 5.152], [0.844, 0.286, 2.085], [7.683, 7.69, 8.066], [8.801, 2.826, 7.566], [1.63, 3.929, 2.899], [8.128, 0.078, 4.408], [0.997, 6.974, 8.211], [2.208, 8.914, 1.68], [8.007, 4.996, 8.707], [0.781, 4.641, 5.659], [4.677, 1.204, 8.668], [5.51, 4.652, 7.227], [3.718, 7.104, 1.381], [5.526, 1.321, 2.449], [1.058, 1.642, 5.666], [2.328, 4.667, 5.472], [7.909, 4.186, 2.75], [7.576, 0.365, 1.34], [6.376, 4.119, 4.646], [1.544, 4.537, 8.188], [6.353, 7.522, 5.64], [1.904, 1.175, 8.134], [2.688, 4.998, 2.787], [4.553, 3.891, 8.043], [4.721, 2.304, 2.925], [4.241, 4.11, 0.443], [6.64, 3.985, 1.875], [0.838, 1.448, 3.036], [1.112, 7.324, 5.791], [8.981, 0.492, 0.948], [8.19, 6.313, 4.358], [5.058, 8.98, 2.498], [0.92, 8.018, 7.113], [3.601, 8.224, 7.354], [7.351, 1.226, 5.036], [7.245, 8.025, 1.731], [3.26, 2.928, 0.678], [7.028, 2.92, 0.867], [7.105, 7.29, 0.475], [3.753, 8.52, 5.809], [5.96, 7.765, 2.514], [0.68, 5.747, 1.486], [3.447, 2.066, 3.656], [2.732, 7.635, 2.174]], "H": [[3.279, 0.424, 5.612], [2.29, 3.282, 0.968], [9.016, 6.54, 1.41], [7.965, 2.765, 6.867], [8.056, 7.6, 2.312], [6.244, 7.56, 3.536], [3.55, 4.952, 0.476], [7.022, 0.521, 0.373], [7.595, 2.115, 4.452], [0.176, 8.808, 0.227], [1.748, 0.087, 4.219], [1.062, 7.307, 3.554], [0.281, 3.445, 0.754], [5.798, 0.108, 7.128], [7.878, 0.136, 3.356], [3.712, 7.576, 0.408], [5.357, 1.369, 4.365], [7.646, 5.29, 6.383], [0.404, 8.491, 2.587], [3.283, 6.129, 8.565], [3.628, 4.224, 7.581], [0.015, 1.474, 0.507], [1.429, 1.129, 0.02], [6.221, 2.884, 0.134], [4.312, 8.838, 3.279], [6.98, 1.319, 8.068], [8.984, 1.998, 2.829], [2.935, 0.595, 1.985], [3.298, 2.258, 7.185], [0.636, 2.543, 5.245], [4.645, 7.059, 4.597], [5.061, 1.478, 0.57], [7.787, 1.439, 5.997], [8.684, 0.586, 7.835], [3.526, 2.653, 4.575], [1.351, 3.807, 3.954], [3.402, 1.03, 3.977], [2.135, 1.746, 5.522], [7.995, 3.172, 3.163], [1.283, 7.468, 0.074], [2.344, 8.879, 0.609], [4.514, 8.927, 1.559], [6.338, 3.159, 4.121], [7.397, 5.122, 0.523], [8.848, 6.433, 3.489], [3.595, 2.279, 1.474], [8.108, 8.891, 6.421], [2.807, 3.709, 5.653], [2.194, 3.688, 8.307], [0.207, 3.993, 4.991]]}}, "run_times": ["melt and quenches on learned NEPs in LAMMPS, and an anneal on PET-MAD-S 1.6, 6 runs (133 to 136 atoms): 9,072 to 10,923 s each on 4 vCPUs (AMD EPYC).", "r²SCAN+rVV10 relaxation in VASP, 6 runs (133 to 136 atoms): 399 to 1,210 s each on 16 vCPUs (AMD EPYC, Intel Xeon).", "r²SCAN response to a field in VASP, 4 runs (135 to 136 atoms): 341 to 740 s each on 16 vCPUs (AMD EPYC, Intel Xeon).", "r²SCAN+rVV10 force constants in VASP, 3 runs (135 to 136 atoms): 536 to 1,068 s each on 16 vCPUs (AMD EPYC).", "r²SCAN+rVV10 elastic constants in VASP, 6 runs (133 to 136 atoms): 945 to 3,603 s each on 16 vCPUs (AMD EPYC, Intel Xeon).", "HSE06 levels in VASP, 4 runs (135 to 136 atoms): 53 to 91 s each on 16 vCPUs (AMD EPYC, Intel Xeon).", "r²SCAN optical spectrum in VASP, 4 runs (135 to 136 atoms): 239 to 394 s each on 16 vCPUs (AMD EPYC).", "r²SCAN+rVV10 force constants in VASP, with no result: 679 s on 16 vCPUs (AMD EPYC)."]}